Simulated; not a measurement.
{"material": "amorphous Sb₆₀Te₄₀", "nominal_atomic_percent": {"Sb": 60.0, "Te": 40.0}, "how_its_cells_were_made": "A learned potential (a NEP) cooled 6 melts of about 100 atoms (starting temperature 1200 K) at 2.1 to 6.3 K/ps, under 0.3 GPa, and another, PET-MAD, annealed them. VASP, in r²SCAN+rVV10 without spin, then relaxed each glass's atoms and volume at 0 K. The melts were cooled under a load, which was chosen to bring six trial glasses near their measured densities. So fast a quench leaves more disorder than a real glass has, and the composition may really crystallise or unmix.", "cell": "Number 3 of 6. One cell's values scatter about the glass's.", "atoms_in_the_cell": {"Sb": 60, "Te": 40}, "structure": {"method": "A learned potential's quench, last relaxed in r²SCAN+rVV10 by our DFT code.", "cubic_cell_side_angstrom": 15.166, "positions_angstrom": {"Sb": [[14.71, 12.46, 13.12], [0.41, 10.4, 5.04], [8.85, 3.96, 8.61], [12.36, 14.62, 5.24], [5.99, 2.62, 11.38], [6.69, 0.3, 14.17], [2.38, 6.99, 4.76], [6.06, 3.21, 8.55], [7.77, 10.77, 9.32], [3.8, 11.07, 4.83], [6.26, 12.52, 7.55], [10.22, 10.44, 7.84], [8.61, 8.34, 5.22], [4.62, 14.69, 4.83], [0.95, 13.69, 2.17], [7.46, 0.27, 10.43], [9.82, 6.29, 3.5], [9.45, 10.19, 2.6], [4.29, 5.09, 13.3], [10.2, 12.97, 2.2], [3.01, 13.1, 14.08], [3.34, 6.82, 0.22], [9.06, 3.98, 11.49], [0.22, 8.4, 11.98], [8.86, 4.26, 15.14], [10.95, 7.98, 9.27], [12.64, 10.37, 5.18], [9.91, 2.73, 5.66], [3.39, 1.67, 6.26], [10.05, 1.23, 11.33], [0.25, 14.75, 14.71], [11.77, 5.27, 11.35], [0.68, 4.64, 11.75], [0.29, 1.18, 8.61], [15.17, 6.98, 3.05], [8.34, 2.49, 2.26], [11.87, 6.87, 13.83], [0.7, 8.69, 7.38], [2.42, 10.27, 14.11], [9.19, 9.79, 14.9], [1.42, 4.99, 1.42], [8.38, 14.47, 7.31], [8.81, 6.72, 7.75], [5.48, 5.82, 2.03], [13.79, 4.5, 3.98], [0.65, 1.22, 5.48], [7.31, 13.29, 12.43], [13.84, 3.01, 15.04], [1.98, 3.32, 9.49], [0.53, 14.36, 10.67], [4.08, 8.76, 3.13], [3.32, 1.44, 11.21], [4.57, 13.02, 11.64], [12.98, 10.72, 14.68], [1.83, 12.28, 8.98], [3.74, 13.03, 1.7], [4.48, 0.61, 2.17], [5.03, 9.07, 13.66], [0.76, 12.96, 6.34], [6.31, 7.8, 8.78]], "Te": [[13.0, 13.87, 11.37], [9.96, 13.06, 5.32], [3.35, 4.53, 3.61], [2.51, 2.94, 13.72], [1.65, 10.04, 1.65], [9.28, 8.38, 11.78], [14.89, 10.42, 9.41], [6.6, 10.96, 15.07], [4.57, 5.59, 8.48], [13.3, 12.83, 7.29], [1.38, 1.31, 2.61], [7.05, 14.41, 1.57], [11.6, 5.06, 5.88], [11.89, 8.8, 2.73], [12.8, 0.44, 0.32], [9.45, 1.01, 14.13], [5.91, 3.53, 0.4], [3.53, 15.1, 8.47], [12.89, 12.68, 2.92], [8.27, 6.96, 1.0], [11.25, 1.01, 7.77], [12.44, 9.48, 12.18], [14.46, 6.53, 10.02], [2.72, 6.78, 11.48], [4.55, 10.28, 11.1], [3.56, 9.94, 7.38], [0.54, 4.04, 5.94], [13.2, 2.94, 12.24], [10.1, 12.34, 9.9], [7.64, 4.48, 4.19], [7.03, 6.78, 11.35], [13.13, 2.8, 8.75], [6.66, 11.45, 4.98], [14.68, 6.77, 14.3], [11.81, 4.73, 0.8], [13.0, 7.95, 6.78], [11.04, 1.74, 3.26], [10.69, 12.37, 14.42], [6.99, 0.94, 5.48], [5.98, 7.47, 5.33]]}}, "density": {"method": "The volume that VASP's r²SCAN+rVV10 gave after the learned potential's quench.", "known_error": "It was about 4% under the measured density in 32 chalcogenide glasses and films.", "g_per_cm3": 5.91}, "thermal_conductivity": {"method": "Calculated by the harmonic theory of Allen and Feldman, in r²SCAN+rVV10 without spin, by our plane-wave PAW DFT code. That relaxed the cell's atoms again at its volume, to 0.003 eV/Å, and found its force constants by perturbation theory, at 300 eV and Γ. They were interpolated to 4×4×4 wavevectors. The long-ranged forces of the Born charges are left out in this cell, where the filled and empty levels at that k-point, which may be a defect's, lie within 0.5 eV, and the levels there are smeared by 0.05 eV. A mode's diffusivity sums its couplings to the others by the heat flux, and we gave that sum's delta function a Gaussian's standard deviation of 0.27 meV, which is four spacings of the lower half of the modes. The modes have Bose–Einstein statistics, and the structure is frozen at every temperature. Anharmonicity, the long free paths of sound waves, any electrons' heat and a film's interfaces are left out.", "known_error": "It usually reads low, and it failed its check on changes. For about 35 chalcogenide glasses and films at room temperature, it gave a median of about 0.75 of the measured value, and 0.6 to 1.15 for eight in ten. Most bulk selenides read about 0.7, as did Ge₂Sb₂Te₅, the best-measured film, while one laboratory's films and two Te-rich glasses mostly read high. It followed the changes among bulk Ge–Ga–Se glasses, but among like tellurides it did worse than assuming none. Other temperatures are unchecked, and many such glasses soften or crystallise below 600 K.", "cautions": ["Some of these results are doubtful; see the notes after them."], "at_300_k_w_per_m_k": 0.152, "along_x_y_and_z_at_300_k_w_per_m_k": [0.166, 0.147, 0.144], "by_temperature_w_per_m_k": {"100 K": 0.144, "150 K": 0.149, "200 K": 0.151, "250 K": 0.152, "300 K": 0.152, "400 K": 0.153, "500 K": 0.153, "600 K": 0.153}, "notes_on_the_results": {"cautions": ["In this cell, some interpolated modes away from Γ are imaginary, and are left out."]}}, "notes_on_the_results": {"remarks": ["6 of the 6 melts showed Bragg peaks at first, and ended amorphous only when cooled again, faster."]}, "run_times": ["r²SCAN+rVV10 relaxation, perturbation theory and Allen–Feldman sums in our DFT code (100 atoms): 3,565 s on 16 vCPUs (AMD EPYC)."]}